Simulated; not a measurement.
{"material": "amorphous Zr₅₅Hf₂₆Si₁₂B₇", "family": "amorphous metals", "design": {"base": "Zr", "second": "B", "second_percent": 7, "third": "Si", "third_percent": 12, "fourth": "Hf", "fourth_percent": 26}, "nominal_atomic_percent": {"B": 7.0, "Hf": 26.0, "Si": 12.0, "Zr": 55.0}, "method": "The learned potential PET-MAD-S 1.6 cooled 6 melts of about 100 atoms (starting temperature 4500 K) at 120 K/ps, with its pressure corrected to DFT's, to 45% of their starting temperature, and then to 300 K in a few ps. r²SCAN then relaxed each glass's atoms and volume at 0 K. So fast a quench leaves more disorder than a real glass has, and the composition may really crystallise or unmix. VASP then calculated the cells in r²SCAN at one k-point, without spin. A cell counts as relaxed if no force is over 0.15 eV/Å. A learned potential proposes how the ions follow a strain, and directions in which it slides are pinned. That can leave one cell's modulus a fifth too high. The moduli are Voigt's averages, an upper bound. Neighbours are counted within the mean of their solid-angle shells (but within 0.4 Å of the sum of their covalent radii for a pair of B or P with B, Si, P or Ge), and their means are over the atoms. The mean bond length averages each kind of bond's median. In the list of neighbours alone, the pairs of Hf and Zr with any metal are instead counted up to the first minimum in each pair's radial distribution function, pooled over our metallic glasses: 4.02 Å for Hf–Hf, 4.12 Å for Hf–Zr and 4.18 Å for Zr–Zr. Those minima are broad, and cutoffs that were 0.1 Å shorter would lower the count around Hf by 2% and Zr by 2%. The longest of those pairs needn't touch. The solid-angle shells leave out a large atom's furthest neighbours, so the mean coordination number is under this list's average of 12.9, and the mean bond length is shorter than it would be over this list's pairs. Counts up to those minima weren't in the check against measurements. The formation energy is from the elements' crystals and molecules, whose runs had their own cutoff and k-meshes, with no correction.", "check_against_measurements": {"summary": "Against measurements on amorphous metals, this method's mean error, and its root-mean-square error in a change, were: density 3% high and 9% (31 cases); Young's modulus 9% low and 17% (58 cases, and 2 with no value). Over amorphous materials of all sorts, they were 1% high and 2% for 50 bond lengths, and 1% high and 13% for 53 coordination numbers. No formation energy or thermal conductivity was compared. Magnetisations were compared almost only for alloys rich in Fe, Co and Ni. The spins start parallel, so a dilute alloy can keep a moment here and really be no ferromagnet, as Co₄₅Y₅₅ did, with 0.12 T.", "properties": {"density": {"bar": "missed, with an error in a change of 9%, against a bar of 5.5% and 80% for predicting no change", "least_change_taken_as_resolved": "10%"}, "Young's modulus": {"bar": "missed, with an error in a change of 17% (20% among films), against a bar of 11% and 81% for predicting no change", "least_change_taken_as_resolved": "22%"}}}, "caution": "Some of these results are doubtful; see the notes after them.", "density_g_per_cm3": {"mean": 8.062, "standard_error": 0.022, "cells": 6}, "youngs_modulus_gpa": null, "mean_coordination": {"mean": 11.81, "standard_error": 0.064, "cells": 6}, "mean_bond_length_angstrom": {"mean": 3.079, "standard_error": 0.004, "cells": 6}, "formation_energy_ev_per_atom": {"mean": -0.169, "standard_error": 0.003, "cells": 6}, "reuss_lower_bound_on_youngs_modulus_gpa": null, "neighbours": {"B": {"B": {"number": 0.048, "median_distance_angstrom": 1.829}, "Hf": {"number": 2.286, "median_distance_angstrom": 2.497}, "Si": {"number": 0.167, "median_distance_angstrom": 2.124}, "Zr": {"number": 5.429, "median_distance_angstrom": 2.551}}, "Hf": {"B": {"number": 0.615, "median_distance_angstrom": 2.497}, "Hf": {"number": 3.397, "median_distance_angstrom": 3.187}, "Si": {"number": 1.192, "median_distance_angstrom": 2.776}, "Zr": {"number": 8.16, "median_distance_angstrom": 3.233}}, "Si": {"B": {"number": 0.097, "median_distance_angstrom": 2.124}, "Hf": {"number": 2.583, "median_distance_angstrom": 2.776}, "Si": {"number": 0.278, "median_distance_angstrom": 3.285}, "Zr": {"number": 6.361, "median_distance_angstrom": 2.812}}, "Zr": {"B": {"number": 0.691, "median_distance_angstrom": 2.551}, "Hf": {"number": 3.858, "median_distance_angstrom": 3.233}, "Si": {"number": 1.388, "median_distance_angstrom": 2.812}, "Zr": {"number": 8.079, "median_distance_angstrom": 3.298}}}, "notes_on_the_results": {"why_null": "Values of youngs_modulus_gpa and reuss_lower_bound_on_youngs_modulus_gpa that aren't known to be sound are left out.", "remarks": ["For Si–Si, over half of the pairs counted lie more than 0.4 Å beyond the sum of their covalent radii, so the figures may take in near contacts as well as bonds."]}, "run_times": ["melt and quench on the learned potential PET-MAD-S 1.6 (with VASP's single points, to correct its pressure), 6 runs (98 to 102 atoms): 8,207 to 8,616 s each on 4 vCPUs (AMD EPYC).", "r²SCAN relaxation in VASP, 6 runs (98 to 102 atoms): 1,378 to 4,225 s each on 16 vCPUs (AMD EPYC, Intel Xeon).", "r²SCAN elastic constants in VASP, 6 runs (98 to 102 atoms): 2,616 to 4,310 s each on 16 vCPUs (AMD EPYC, Intel Xeon)."]}